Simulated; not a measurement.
{"formula": "BaZn4Sn3", "space_group": "P4/mmm", "property": "Mössbauer parameters", "of": {"nucleus": "119Sn"}, "method": {"name": "r²SCAN", "program": "dft", "known_error": "In our tests its isomer shifts missed 27 measured ones by 0.12 mm/s on average, and its splittings were typically a quarter off, and too large for tin(II)."}, "notes": ["The parameters are for atoms at rest. Velocities are for the γ ray of 23.87 keV. The splitting has the sign of eQVzz, for the excited level's tabulated quadrupole moment Q of −132 mb (Stone, IAEA, INDC(NDS)-0833, 2021). A site's number counts its element's sites in the structure's order.", "The isomer shift is against CaSnO₃ or SnO₂, from the density at the nucleus by a straight line that is fitted to the measured shifts of 27 sites. How well it ranks similar crystals hasn't been tested.", "Spin–orbit coupling is left out, which can move the gradients at and beside Sn. In our tests it moved some heavy elements' by next to nothing, and Bi's in Bi₂Se₃ by over half.", "The remaining notes are on the crystal's structure and ground state.", "r²SCAN puts grey tin, the reference for Sn, about 0.1 eV per atom too far below white tin, the metal (against the real difference in Mehl et al., arXiv:2010.07168). So a metal's formation energy can be about 0.1 eV too high for each Sn atom, as our fit to measured intermetallics also finds, with a wide scatter. That changes its energy above the hull only where elemental Sn is a competing phase."], "values": {"sites": {"Sn1": {"isomer_shift_mm_per_s": 1.95, "quadrupole_splitting_mm_per_s": 0.52, "Vzz_1e21_V_per_m2": -6.26, "asymmetry": 0, "Vzz_axis": "along c"}, "Sn2": {"isomer_shift_mm_per_s": 1.91, "quadrupole_splitting_mm_per_s": -0.75, "Vzz_1e21_V_per_m2": 9.09, "asymmetry": 0, "Vzz_axis": "along c (towards a neighbouring Sn)"}}, "mean_isomer_shift_mm_per_s": 1.92}, "structure": {"cell": {"a": 4.868, "c": 8.13}, "sites": [["Ba", "1a", 0, 0, 0], ["Zn", "4i", 0, 0.5, 0.3325], ["Sn", "1b", 0, 0, 0.5], ["Sn", "2h", 0.5, 0.5, 0.1768]], "relaxed_in": "r²SCAN", "starting_structure": "a calculated one from the Open Quantum Materials Database"}, "ground_state": {"method": "r²SCAN", "program": "dft", "energy_above_hull_meV_per_atom": 57, "magnetic_order": "none"}, "notes_on_the_results": {"notes": ["By Löwdin's projections, Sn1's valence shell holds 1.71 s and 3.80 p electrons, of which the p orbital along the axis of Vzz holds 1.28 electrons, and the two across it 1.26 each on average; Sn2's valence shell holds 1.54 s and 3.40 p electrons, of which the p orbital along the axis of Vzz holds 0.98 electrons, and the two across it 1.21 each on average. These counts move charge from anions to cations, so they compare only between sites with like neighbours, and to about 0.03 electron. In our tests such counts followed large changes of a gradient, but not always those of about 10%. In a few test crystals an s electron was worth about +3.6 mm/s of shift, and a p electron −0.4."]}, "run_times": {"this_property": ["r²SCAN single point with electric field gradients (8 atoms, 2,016 k-points): 14 s on 16 vCPUs (AMD EPYC).", "r²SCAN single point with electric field gradients (8 atoms, 968 k-points): 22 s on 4 vCPUs (AMD EPYC).", "r²SCAN single point (8 atoms, 486 k-points): 20 s on 4 vCPUs (AMD EPYC).", "Together these used 6.5 vCPU-minutes."]}}